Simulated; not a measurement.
{"formula": "BaV2O6", "space_group": "C222", "property": "piezoelectric response", "method": {"name": "r²SCAN, from the Berry phases and stresses of strained cells, the Born charges and the vibrations at Γ, at 0 K", "program": "dft", "known_error": "In our tests of r²SCAN on three crystals like wurtzite, d₃₃ was 2 to 20% from the measured one, and a soft crystal's coefficients, or those whose electrons' and atoms' parts largely cancel, can be much further off."}, "notes": ["The coefficients are the independent ones of one domain, in Voigt's notation, with x along a and y in the plane of a and b. e is for a held strain, and d for a free crystal.", "The remaining notes are on the crystal's structure and ground state.", "In our tests on thirteen oxides of pentavalent V, the gap in r²SCAN was from 13% narrower than the measured one to 30% wider, and more often wider."], "caution": "Some of these results are doubtful; see the notes after them.", "values": {"largest_longitudinal_e_C_per_m2": null, "largest_longitudinal_d_pC_per_N": null, "largest_shear_d_pC_per_N": null, "size_of_hydrostatic_d_pC_per_N": null, "largest_longitudinal_g_mV_m_per_N": null, "largest_thickness_coupling_k2_percent": null, "largest_shear_thickness_coupling_k2_percent": null, "largest_clamped_film_e31f_C_per_m2": null, "largest_harvesting_figure_GPa": null, "e_C_per_m2": null, "d_pC_per_N": null}, "structure": {"cell": {"a": 8.479, "b": 12.665, "c": 7.929}, "sites": [["Ba", "2a", 0, 0, 0], ["Ba", "4h", 0, 0.1638, 0.5], ["V", "4k", 0.25, 0.25, 0.9345], ["V", "8l", 0.176, 0.4265, 0.2599], ["O", "4j", 0, 0.5, 0.2469], ["O", "8l", 0.094, 0.2257, 0.8178], ["O", "8l", 0.1671, 0.0009, 0.7005], ["O", "8l", 0.1686, 0.3401, 0.4122], ["O", "8l", 0.2242, 0.3668, 0.0613]], "relaxed_in": "r²SCAN", "starting_structure": "a calculated one from the Materials Project"}, "ground_state": {"method": "r²SCAN", "program": "dft", "energy_above_hull_meV_per_atom": 0, "magnetic_order": "none"}, "notes_on_the_results": {"notes": ["No reliable coefficients were found. With the atoms free, the lowest eigenvalue of the elastic constants, which counts a shear's constant twice, is −12.9 GPa. That rests on the vibration at 3 cm⁻¹, a small error in which would change it greatly, so the calculation can't tell whether the crystal is mechanically stable. The lowest eigenvalue belongs to the strain ε₅, with x along a and y in the plane of a and b. What the strained cells gave in r²SCAN follows. Those numbers are for a cell that is held in this shape, and don't count as results. Elastic constants, with the atoms free and no field: C₁₁ = 116, C₁₂ = 45.8, C₁₃ = 41.6, C₂₂ = 81.0, C₂₃ = 32.5, C₃₃ = 89.1, C₄₄ = 21.5, C₅₅ = −6.5 and C₆₆ = 21.2 GPa. Piezoelectric stress coefficients, with x along a and y in the plane of a and b: e₁₄ = −0.02, e₂₅ = 17.52 and e₃₆ = 0.21 C/m².", "The lowest vibration at Γ, at 3 cm⁻¹, is too near zero to tell whether the crystal would distort.", "The remaining notes are on the crystal's structure and ground state.", "Only estimates put some other structures of this formula higher, so one may still be lower. They rest partly on a stored DFT result in the DFT code's r²SCAN+rVV10, shifted by a fit to the scale of the DFT code's r²SCAN, and partly on a structure that a learned potential relaxed, and DFT didn't."]}, "run_times": {"this_property": ["r²SCAN DFPT Γ-point phonons, permittivity and Born charges with their ground state (27 atoms, 3×3×3 k-mesh): 11 min on 16 vCPUs (AMD EPYC).", "r²SCAN single point with Berry-phase polarisation (27 atoms, 4×4×4 k-mesh): 99 s on 4 vCPUs (AMD EPYC).", "r²SCAN single point with Berry-phase polarisation, 6 runs (27 atoms, 4×4×4 k-mesh): 33 s to 2.4 min each on 16 vCPUs, summing to 6.8 min.", "Together these used 4.8 vCPU-hours."]}}